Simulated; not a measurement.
{"material": "amorphous Zr₅₇Cu₄₃", "family": "amorphous metals", "design": {"base": "Zr", "second": "Cu", "second_percent": 43, "third": null, "third_percent": 0, "fourth": null, "fourth_percent": 0}, "nominal_atomic_percent": {"Cu": 43.0, "Zr": 57.0}, "method": "One cell of this glass, which learned potentials quenched from the melt and DFT then relaxed. One cell's values scatter about the glass's. So fast a quench leaves more disorder than a real glass has, and the composition may really crystallise or unmix. VASP then calculated the cells in r²SCAN at one k-point, without spin. A cell counts as relaxed if no force is over 0.15 eV/Å. For the moduli, our DFT code relaxed the atoms of this cell further, to a tolerance of 0.01 eV/Å, in r²SCAN at one k-point, at VASP's volume and with spin treated as in VASP. No atom moved by more than 0.03 Å. Our DFT code then relaxed the atoms again under each of six strains, at ±1%. A cell gives no moduli if an atom then moves by over 0.15 Å. One k-point is coarse for a metal, so a finer mesh could move the moduli either way. The moduli are Voigt's averages, an upper bound. Neighbours are counted within the mean of their solid-angle shells, and their means are over the atoms. The mean bond length averages each kind of bond's median. The formation energy is from the elements' crystals and molecules, whose runs had their own cutoff and k-meshes, with no correction.", "check_against_measurements": {"summary": "Against measurements on amorphous metals, this method's mean error, and its root-mean-square error in a change, were: density 3% high and 9% (31 cases); Young's modulus 9% low and 17% (58 cases, and 2 with no value). Over amorphous materials of all sorts, they were 1% high and 2% for 50 bond lengths, and 1% high and 13% for 53 coordination numbers. No formation energy or thermal conductivity was compared. Magnetisations were compared almost only for alloys rich in Fe, Co and Ni. The spins start parallel, so a dilute alloy can keep a moment here and really be no ferromagnet, as Co₄₅Y₅₅ did, with 0.12 T. Moduli for which DFT relaxed the atoms under strain, as here, weren't compared with measurements. In those that were, a learned potential proposed how the atoms shift, which relaxes them less fully, and so gives stiffer values. So this record's method is probably further below measured moduli, on average, than that comparison shows.", "properties": {"density": {"bar": "missed, with an error in a change of 9%, against a bar of 5.5% and 80% for predicting no change", "least_change_taken_as_resolved": "10%"}, "Young's modulus": {"bar": "unchecked", "least_change_taken_as_resolved": "22%"}}}, "atoms_in_the_cell": {"Cu": 44, "Zr": 58}, "density_g_per_cm3": 7.234, "youngs_modulus_gpa": 57.633, "mean_coordination": 12.255, "mean_bond_length_angstrom": 2.958, "formation_energy_ev_per_atom": -0.032, "bulk_modulus_gpa": 113.036, "shear_modulus_gpa": 20.365, "failures": [], "structure_from_the_learned_potential": {"cubic_cell_side_angstrom": 12.298, "positions_angstrom": {"Cu": [[10.758, 10.875, 6.158], [8.779, 1.476, 11.322], [11.738, 1.065, 6.201], [1.27, 9.555, 2.606], [7.485, 5.705, 4.025], [1.469, 12.198, 5.781], [0.204, 1.282, 1.804], [3.894, 0.007, 10.478], [6.428, 5.453, 1.719], [0.872, 5.161, 3.855], [10.678, 9.731, 3.485], [7.119, 1.589, 8.315], [11.752, 6.212, 8.974], [5.079, 10.52, 8.678], [7.96, 7.486, 5.769], [10.064, 3.689, 11.998], [2.107, 10.623, 9.899], [1.205, 0.76, 9.93], [4.72, 7.303, 1.234], [4.863, 11.69, 0.46], [8.724, 8.199, 11.881], [12.133, 11.01, 10.894], [10.848, 8.657, 0.596], [3.362, 7.054, 11.491], [4.536, 5.846, 3.267], [1.613, 5.03, 8.277], [8.856, 11.521, 2.337], [9.072, 7.728, 3.683], [10.582, 8.188, 5.503], [5.626, 2.525, 10.064], [11.455, 1.521, 8.619], [1.95, 5.173, 10.915], [4.557, 1.756, 12.172], [9.885, 1.425, 1.58], [3.165, 6.789, 7.157], [7.36, 11.261, 7.95], [11.86, 8.709, 7.602], [1.534, 11.996, 3.206], [10.245, 2.659, 4.415], [3.096, 3.764, 2.875], [5.747, 2.992, 1.753], [7.222, 7.259, 8.19], [4.828, 7.943, 8.8], [8.834, 9.18, 1.901]], "Zr": [[6.247, 8.031, 3.391], [7.124, 0.881, 1.027], [11.975, 7.386, 2.785], [1.257, 8.889, 12.239], [4.253, 9.526, 11.015], [9.249, 3.041, 9.091], [9.231, 5.909, 10.466], [9.593, 6.081, 7.481], [8.396, 3.595, 2.552], [1.616, 2.388, 7.403], [2.854, 4.601, 5.566], [9.164, 0.795, 6.644], [4.334, 4.473, 0.097], [0.294, 11.308, 8.078], [10.845, 0.167, 3.884], [2.093, 12.055, 0.13], [9.117, 6.322, 1.384], [0.54, 6.618, 6.243], [3.016, 7.716, 4.433], [11.726, 11.055, 1.414], [10.828, 8.739, 10.165], [8.353, 10.36, 4.755], [5.585, 3.631, 4.258], [5.996, 11.15, 3.254], [3.711, 9.651, 1.877], [11.97, 6.26, 12.008], [0.578, 9.677, 5.105], [2.229, 6.106, 1.619], [9.225, 11.003, 11.971], [6.057, 0.162, 6.106], [2.979, 2.622, 10.085], [5.832, 9.19, 6.458], [3.486, 0.143, 7.896], [6.242, 6.805, 11.399], [7.684, 1.241, 3.955], [10.217, 5.532, 4.503], [6.882, 4.757, 8.956], [6.536, 12.232, 10.45], [7.338, 9.258, 9.864], [5.649, 6.06, 6.222], [11.404, 1.235, 11.592], [3.838, 1.092, 2.367], [3.587, 1.598, 5.191], [7.349, 3.8, 11.813], [2.782, 9.34, 7.281], [11.418, 4.064, 1.964], [9.13, 9.275, 7.494], [0.915, 2.353, 4.125], [9.656, 11.816, 9.325], [8.071, 3.693, 6.094], [4.05, 5.459, 9.252], [6.652, 9.659, 0.575], [4.897, 3.031, 7.339], [11.378, 3.718, 6.695], [12.172, 3.793, 9.964], [3.543, 10.783, 4.788], [1.573, 7.791, 9.461], [1.598, 3.119, 0.516]]}}, "structure_relaxed_by_dft": {"cubic_cell_side_angstrom": 12.29, "positions_angstrom": {"Cu": [[10.746, 10.864, 6.126], [8.746, 1.521, 11.318], [11.711, 1.094, 6.216], [1.411, 9.754, 2.584], [7.563, 5.707, 4.094], [1.41, 12.188, 5.841], [0.064, 1.243, 1.825], [3.779, 12.133, 10.514], [6.467, 5.421, 1.787], [0.844, 5.208, 3.849], [10.638, 9.795, 3.617], [7.104, 1.68, 8.334], [11.681, 6.217, 8.866], [5.085, 10.507, 8.712], [7.94, 7.629, 5.727], [10.101, 3.768, 11.908], [1.97, 10.478, 10.0], [1.226, 0.679, 10.018], [4.755, 7.23, 1.26], [4.863, 11.606, 0.443], [8.768, 8.223, 11.809], [12.037, 10.991, 11.008], [10.922, 8.582, 0.394], [3.318, 6.968, 11.573], [4.495, 5.841, 3.274], [1.61, 5.02, 8.232], [8.73, 11.503, 2.321], [9.066, 7.774, 3.611], [10.538, 8.185, 5.472], [5.67, 2.654, 10.158], [11.515, 1.592, 8.647], [2.044, 5.014, 10.956], [4.501, 1.655, 12.157], [9.776, 1.347, 1.512], [3.193, 6.791, 7.11], [7.342, 11.308, 7.993], [11.829, 8.702, 7.527], [1.452, 12.116, 3.292], [10.277, 2.694, 4.45], [3.156, 3.688, 2.883], [5.778, 2.958, 1.771], [7.249, 7.28, 8.143], [4.865, 7.9, 8.759], [9.087, 9.222, 1.803]], "Zr": [[6.275, 7.99, 3.418], [7.046, 0.845, 1.021], [12.083, 7.507, 2.728], [1.288, 8.873, 12.251], [4.248, 9.386, 10.977], [9.274, 3.044, 9.03], [9.195, 6.018, 10.289], [9.563, 6.088, 7.271], [8.427, 3.562, 2.583], [1.625, 2.42, 7.453], [2.867, 4.64, 5.526], [9.137, 0.746, 6.68], [4.406, 4.396, 0.067], [0.246, 11.294, 8.151], [10.717, 0.238, 3.873], [2.051, 12.02, 0.302], [9.147, 6.33, 1.329], [0.546, 6.663, 6.201], [3.025, 7.763, 4.405], [11.565, 10.96, 1.448], [10.921, 8.722, 10.034], [8.293, 10.396, 4.728], [5.598, 3.672, 4.252], [5.886, 11.076, 3.338], [3.8, 9.599, 1.791], [12.062, 6.242, 11.945], [0.577, 9.685, 5.047], [2.227, 5.971, 1.63], [9.179, 11.053, 11.848], [5.967, 0.172, 6.151], [2.976, 2.568, 10.104], [5.782, 9.214, 6.468], [3.407, 0.06, 7.915], [6.278, 6.808, 11.443], [7.608, 1.254, 3.966], [10.268, 5.559, 4.37], [6.859, 4.815, 8.962], [6.458, 0.005, 10.389], [7.305, 9.239, 9.869], [5.679, 6.063, 6.205], [11.4, 1.265, 11.602], [3.958, 1.018, 2.463], [3.507, 1.597, 5.244], [7.467, 3.929, 11.864], [2.717, 9.328, 7.332], [11.439, 4.078, 1.877], [9.118, 9.336, 7.537], [0.898, 2.433, 4.063], [9.718, 11.888, 9.321], [8.077, 3.635, 6.082], [4.073, 5.404, 9.209], [6.732, 9.64, 0.643], [4.855, 3.026, 7.364], [11.425, 3.774, 6.686], [12.149, 3.839, 9.971], [3.468, 10.791, 4.819], [1.651, 7.609, 9.517], [1.651, 2.975, 0.571]]}}, "run_times": ["tight r²SCAN relaxation in our DFT code, 6 runs (98 to 102 atoms): 52 to 205 s each on 16 vCPUs (AMD EPYC, Intel Xeon).", "r²SCAN relaxations in our DFT code at a strain of each sign, 15 runs (98 to 102 atoms): 72 to 160 s each on 16 vCPUs (AMD EPYC)."]}